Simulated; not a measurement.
{"formula": "TiNb14In", "space_group": "P4/mmm", "property": "optical response and colour of a metal", "method": {"name": "r²SCAN", "program": "dft", "known_error": "In our tests on 21 metals, its reflectance near 633 nm missed the measured one by 4 percentage points in the median, but by 19 to 28 in copper, TiN and AuAl₂, and in an earlier test by 38 in VN."}, "notes": ["The spectrum is that of independent particles, without local fields or spin–orbit coupling. The free electrons' damping isn't calculated, but taken as 0.1 eV. The transitions between bands are smeared by 0.1 eV, and their lifetimes, which would smooth peaks and dips, are left out.", "A reflectance is a flat surface's at normal incidence, and the colour is that of its mirror reflection in daylight. They and ε are means over polarisations. The film is free-standing and has that mean ε, and the sunlight is AM1.5G. The sphere is far smaller than the wavelength, and a value for a range is a mean over photon energy.", "The lowest plasmon is taken as the first energy at which ε₁ rises through zero with an ε₂ under 2, or under 5 if that zero is sharp. The strongest peak of energy loss can lie far higher. Over 8 eV ε₁ often grazes zero, so the plasmon can be many eV wide, and another zero could have counted. Its energy hasn't been tested against measurement."], "structure": {"cell": {"a": 6.631, "c": 6.613}, "sites": [["Ti", "1a", 0, 0, 0], ["Nb", "1b", 0, 0, 0.5], ["Nb", "1d", 0.5, 0.5, 0.5], ["Nb", "2e", 0, 0.5, 0.5], ["Nb", "2f", 0, 0.5, 0], ["Nb", "8r", 0.2438, 0.2438, 0.2589], ["In", "1c", 0.5, 0.5, 0]], "relaxed_in": "r²SCAN", "starting_structure": "a calculated one from the Alexandria database"}, "values": {"unscreened_plasma_energy_of_free_electrons_eV": 5.14, "polarisation_of_plasmon_and_onset": "none, as they are those of the mean ε", "lowest_plasmon_eV": 20.43, "interband_onset_eV": null, "reflectance_percent": {"450 nm": 54, "550 nm": 58, "633 nm": 66, "650 nm": 67}, "permittivity_at_633_nm": {"ε1": -11, "ε2": 23}, "interband_ε2": {"0.5 eV": 122, "0.75 eV": 68, "1 eV": 57, "1.25 eV": 41, "1.5 eV": 32, "2 eV": 21, "3 eV": 18, "5 eV": 16}, "plasmonic_quality_−ε1/ε2_at_633_nm": 0.49, "colour_CIELAB": {"L*": 81, "a*": 5, "b*": 5, "C*": 7}, "sunlight_absorbed_by_an_opaque_piece_percent": 32, "daylight_through_a_10_nm_film_percent": 22, "width_of_hyperbolic_range_eV": 0.0, "absorption_of_a_small_sphere_in_water_um2_per_um3": {"400 to 700 nm": 13, "700 to 1350 nm": 3.3}, "mean_interband_ε2_from_800_to_2500_nm": 58}, "ground_state": {"method": "r²SCAN", "program": "dft", "energy_above_hull_meV_per_atom": 29, "magnetic_order": "none"}, "notes_on_the_results": {"notes": ["The free electrons' plasma energy is 5.14 eV (5.1 across c and 5.2 along c). The mean ε₁ first rises through zero at 3.70 eV, but with an ε₂ of 15 that is too damped to count as a plasmon. The lowest zero that is sharp, or has little loss, is the plasmon at 20.43 eV.", "Up to 8 eV, the mean ε₂ of the transitions between bands has a local peak of 20 at 4.4 eV. It is already over 1 at 0.3 eV, the lowest energy that is looked at, so no onset is given. A clear window, in which it stays under 1 just above the plasmon, is looked for only where the plasmon lies under 5 eV.", "The absorption of a small sphere of it in water has no strong, clear peak between 0.5 and 5 eV, but rises to 30 μm² per μm³ by 5 eV. The sphere's plasmon needs ε₁ near −3.5 and a small ε₂.", "From 3.68 eV to 3.82 eV, ε₁ is negative for one polarisation and positive for another. But to count as hyperbolic it has to be larger in size than ε₂ in both, and no such range is 0.05 eV wide. Within that stretch it comes nearest at 3.73 eV, where ε is 0.25 + 15i across c and −0.24 + 15i along c."]}, "run_times": {"this_property": ["r²SCAN single point with independent-particle optics (16 atoms, 200 k-points, 100-point k-mesh for the optics, 268 bands, k·p interpolation between the k-points): 6.1 min on 4 vCPUs (Intel Xeon)."]}}